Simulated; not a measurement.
{"formula": "AgBiFe2O6(O2)", "space_group": "P1", "property": "relaxed structure and formation energy", "method": {"name": "r²SCAN", "program": "dft", "known_error": "On oxides and halides in our tests, it missed measured formation enthalpies by 0.07 eV per atom and volumes by 1% on average. Its competing phases and elements may have used any of our builds. Put on one zero, their energies agreed within 0.13 meV per atom in nine of ten, but about one magnetic run in fifty ended in another state."}, "notes": ["DFT took every step of the relaxation. No distortion of lower symmetry was looked for, except any that an order of spins or orbitals brings, so the crystal may be unstable against one.", "The values with spin–orbit coupling rest on a further run, with no atom moved and the spins started along c. All the others leave it out. In our tests on four compounds of Pb, formation energies lay 0.12 eV per atom below measured enthalpies on average without the coupling, and 0.03 below with it.", "The hull is built from a list of measured and predicted phases of these elements, in the same method. Most of those were relaxed by a learned potential and then loosely by DFT, which in a few left the potential's cell as it was.", "In our tests the cohesive energies of 22 transition metals missed by 0.4 eV per atom on average, and a compound carries its elements' errors in proportion.", "Without spin–orbit coupling, which lowers free atoms of Tl, Pb, Bi and Po, the cohesive energy is too high.", "A label such as Fe1 counts that element's sites, in the structure's order.", "Our list of phases has no other structure of this formula, so none was compared.", "r²SCAN can choose the wrong magnetic order, or give one to a crystal that really has none."], "caution": "Some of these results are doubtful; see the notes after them.", "structure": {"cell": {"a": 4.949, "b": 5.534, "c": 6.195, "alpha": 66.86, "beta": 77.48, "gamma": 86.31}, "sites": [["Ag", "1a", 0, 0, 0], ["Bi", "1a", 0.6567, 0.1891, 0.4503], ["Fe", "1a", 0.101, 0.6838, 0.5975], ["Fe", "1a", 0.5515, 0.5328, 0.8512], ["O", "1a", 0.0246, -0.0121, 0.3723], ["O", "1a", 0.2505, 0.6357, 0.1509], ["O", "1a", 0.2719, 0.3864, 0.7956], ["O", "1a", 0.3644, 0.6327, 0.3226], ["O", "1a", 0.3889, 0.837, 0.656], ["O", "1a", 0.6238, 0.2442, 0.095], ["O", "1a", 0.8383, 0.7452, 0.8366], ["O", "1a", 0.8449, 0.4851, 0.5931]], "relaxed_in": "r²SCAN", "before_relaxation": {"source": "a calculated one from the Alexandria database", "space_group": "P1", "cell": {"a": 5.332, "b": 5.339, "c": 6.223, "alpha": 70.25, "beta": 78.61, "gamma": 83.37}, "sites": [["Ag", "1a", 0, 0, 0], ["Bi", "1a", 0.7096, 0.2339, 0.4263], ["Fe", "1a", 0.1764, 0.7311, 0.5354], ["Fe", "1a", 0.638, 0.587, 0.7708], ["O", "1a", 0.0787, 0.0542, 0.2863], ["O", "1a", 0.3314, 0.7168, 0.0315], ["O", "1a", 0.3881, 0.4125, 0.6877], ["O", "1a", 0.4173, 0.662, 0.2276], ["O", "1a", 0.4616, 0.9022, 0.57], ["O", "1a", 0.7147, 0.2901, 0.0388], ["O", "1a", 0.8956, 0.8735, 0.7444], ["O", "1a", 0.9071, 0.5115, 0.5294]]}}, "values": {"formation_energy_eV_per_atom": -0.934, "energy_above_hull_meV_per_atom": 91, "cohesive_energy_eV_per_atom": 4.03, "band_gap_eV": 0.47, "gap_is_direct": false, "least_direct_gap_eV": 0.68, "density_g_per_cm3": 6.07, "volume_Å3_per_atom": 12.69, "magnetic_order": "ferrimagnetic", "kind_of_order_is_decided_in_this_method": true, "net_moment_μB_per_formula_unit": 2.0, "formation_energy_with_spin_orbit_eV_per_atom": -0.896, "band_gap_with_spin_orbit_eV": 0.41, "dimensions_of_bonding": 3, "is_polar": true, "nearest_neighbours_Å": {"O–O": 1.3, "Fe–O": 1.74, "Bi–O": 2.14, "Ag–O": 2.27}, "neighbours": {"Ag": "6 O (5 at 2.27 to 2.34 and 1 at 2.93 Å) [2 more O at 3.05 to 3.07 Å]", "Bi": "7 O at 2.14 to 3.03 Å [1 more O at 3.31 Å]", "Fe1": "6 O at 1.74 to 2.01 Å [FeO₆ octahedron, uneven bonds, angles 78 to 99°]", "Fe2": "6 O (5 at 1.80 to 2.00 and 1 at 2.35 Å) [FeO₆ octahedron, uneven bonds, angles 79 to 98°]", "O1 and O6": "1 Fe at 1.80 Å, 1 Bi at 2.14 Å and 1 Ag at 2.31 to 2.34 Å", "O2": "1 O at 1.30 Å, 1 Ag at 2.27 Å and 1 Fe at 2.35 Å", "O3 and O7": "2 Fe at 1.81 to 1.90 Å (98 to 103° apart), 1 Ag at 2.30 to 2.34 Å and 1 Bi at 2.93 to 3.03 Å", "O4": "1 O at 1.30 Å, 1 Fe at 2.01 Å (O–O–Fe 115°) and 1 Bi at 2.69 Å", "O5": "2 Fe at 1.87 and 1.89 Å (101° apart), 1 Bi at 2.20 Å and 1 Ag at 2.93 Å", "O8": "2 Fe at 1.74 and 2.00 Å (98° apart) and 1 Bi at 2.45 Å"}, "shortest_distances_of_other_pairs_Å": {"Fe–Fe": 2.82, "Bi–Fe": 3.4, "Ag–Bi": 3.43, "Ag–Fe": 3.51}, "lowest_mixture_of_other_formulas": [{"formula": "AgFeO3", "space_group": "R-3", "share_of_atoms": 0.417, "formation_energy_eV_per_atom": -0.94, "structure_is_from": "OQMD"}, {"formula": "BiO2", "space_group": "C2/c", "share_of_atoms": 0.25, "formation_energy_eV_per_atom": -1.1, "structure_is_from": "the Materials Project"}, {"formula": "FeO2", "space_group": "P4_2/mnm", "share_of_atoms": 0.25, "formation_energy_eV_per_atom": -1.422, "structure_is_from": "our own calculations"}, {"formula": "O2", "space_group": "C2/m", "share_of_atoms": 0.083, "formation_energy_eV_per_atom": -0.028, "structure_is_from": "the Materials Project"}], "energy_above_that_mixture_meV_per_atom": 91, "lower_form_from_a_second_start": {"space_group": "P1", "cell": {"a": 4.919, "b": 5.552, "c": 6.056, "alpha": 67.22, "beta": 73.67, "gamma": 83.55}, "sites": [["Ag", "1a", 0, 0, 0], ["Bi", "1a", 0.6467, 0.181, 0.4863], ["Fe", "1a", 0.1032, 0.6753, 0.6044], ["Fe", "1a", 0.5344, 0.533, 0.8838], ["O", "1a", 0.0346, -0.0301, 0.3773], ["O", "1a", 0.276, 0.6319, 0.1335], ["O", "1a", 0.2718, 0.3832, 0.8157], ["O", "1a", 0.3505, 0.5693, 0.3516], ["O", "1a", 0.377, 0.8315, 0.6687], ["O", "1a", 0.6254, 0.2478, 0.1105], ["O", "1a", 0.8237, 0.7481, 0.849], ["O", "1a", 0.8172, 0.4786, 0.6292]]}}, "notes_on_the_results": {"notes": ["The crystal's relaxation moved far from the starting structure.", "Through its 6 O, Ag shares edges with 2 Bi and 2 Fe, and corners with 1 Bi and 5 Fe. Through its 7 O, Bi shares edges with 2 Ag and 4 Fe, and corners with 1 Ag and 3 Fe. Through its 6 O, Fe1 shares edges with 1 Ag, 2 Bi and 2 Fe, and corners with 2 Ag and 2 Bi. Through its 6 O, Fe2 shares edges with 1 Ag, 2 Bi and 2 Fe, and corners with 3 Ag and 1 Bi.", "Started from a learned potential's guess instead, DFT relaxes the crystal into another form, with space group P1 and 12.19 Å³ per atom, which is 6 meV per atom lower, and which the energy above the hull doesn't count. That form is ferrimagnetic, with moments of up to 2.14 μB within atomic spheres.", "Neighbours in that form: Ag has 7 O (5 at 2.28 to 2.35 and 2 at 2.70 to 2.98 Å) [1 more O at 3.23 Å]. Bi has 7 O (5 at 2.19 to 2.46 and 2 at 2.80 to 2.81 Å) [1 more O at 3.34 Å]. Fe1 and Fe2 have 6 O at 1.75 to 1.91 Å [FeO₆ octahedron, angles 77 to 100°]. O1 and O6 have 1 Fe at 1.75 to 1.76 Å, 1 Bi at 2.19 to 2.20 Å and 1 Ag at 2.28 Å. O2 has 1 O at 1.37 Å, 1 Fe at 1.90 Å (O–O–Fe 117°) and 1 Ag at 2.32 Å. O3 and O7 have 2 Fe at 1.83 to 1.91 Å (100 to 103° apart), 1 Ag at 2.29 to 2.35 Å and 1 Bi at 2.80 to 2.81 Å. O4 has 1 O at 1.37 Å, 1 Fe at 1.91 Å (O–O–Fe 118°) and 1 Bi at 2.46 Å. O5 and O8 have 2 Fe at 1.81 to 1.91 Å (101 to 102° apart), 1 Bi at 2.20 to 2.45 Å and 1 Ag at 2.70 to 2.98 Å. The shortest Fe–Fe distance is 2.85 Å, Bi–Fe 3.37 Å, Ag–Fe 3.42 Å and Ag–Bi 3.42 Å.", "The other values and the later notes are of the crystal, and not of that form.", "The formation energy is relative to fcc Ag, rhombohedral Bi, ferromagnetic bcc Fe and O₂ molecules.", "The band gap runs from the top of the valence bands at the zone-boundary point k = (0, 0.5, 0) in the majority spin to the bottom of the conduction bands at a point near k = (−0.22, 0.39, 0.47) in the other. The least direct gap within one spin lies at the zone-boundary point k = (0, 0.5, 0). Here k is in the reciprocal axes of the conventional cell.", "Spin–orbit coupling changes the gap by at most a third, and on average narrows the direct gaps by under a third of the least one, so the bands are taken not to be inverted by it.", "Without a U, the gap in r²SCAN of a compound with moments on an open d shell can be several times too narrow."]}, "run_times": {"relaxation_and_ground_state": ["The learned potential PET-OMat, first guess at the structure, which DFT may not use (12 atoms): 9 s on 4 vCPUs (Intel Xeon).", "r²SCAN single point, 3 runs (12 atoms): from 19 s (180 k-points, light settings) to 87 s (72 k-points, spin-polarised) on 4 vCPUs, summing to 2.6 min.", "r²SCAN single point, 98 runs: from 9 s (12 atoms, 180 k-points, spin-polarised, light settings) to 2.4 min (12 atoms, 560 k-points, spin-polarised) on 16 vCPUs, summing to 35 min.", "r²SCAN relaxation, 20 runs: from 12 s (12 atoms, 75 k-points, spin-polarised, 2 steps) to 2.3 min (24 atoms, 144 k-points, spin-polarised, 13 steps) on 16 vCPUs, summing to 21 min.", "r²SCAN single point with band energies, 4 runs (12 atoms, spin-polarised): from 16 s (96 k-points, bands at 19 k-points) to 44 s (288 k-points, bands at 436 k-points) on 16 vCPUs, summing to 2.1 min.", "r²SCAN+SOC single point with band energies, 2 runs (12 atoms, 96 k-points): 27 s (bands at 19 k-points) and 42 s (with a search for the band edges over many further k-points) on 16 vCPUs.", "Together these used 16 vCPU-hours."]}}